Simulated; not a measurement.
{"formula": "Ti2TaZn2", "space_group": "I4/mmm", "property": "relaxed structure and formation energy", "method": {"name": "r²SCAN", "program": "dft", "known_error": "On alloys and other crystals with few anions or none in our tests, it missed measured formation enthalpies by 0.05 eV per atom and volumes by 1.5% on average. Its competing phases and elements may have used any of our builds. Put on one zero, their energies agreed within 0.13 meV per atom in nine of ten, but about one magnetic run in fifty ended in another state."}, "notes": ["The values with spin–orbit coupling rest on a further run, with no atom moved and the spins started along c. All the others leave it out.", "The hull is built from a list of measured and predicted phases of these elements, in the same method. Most of those were relaxed by a learned potential and then loosely by DFT, which in a few left the potential's cell as it was.", "In our tests the cohesive energies of 22 transition metals missed by 0.4 eV per atom on average, and a compound carries its elements' errors in proportion.", "The states at the Fermi level are averaged over about 0.1 eV.", "The formation energy is relative to ω-Ti (lower in r²SCAN than its usual form), bcc Ta and hcp Zn.", "Our list of phases has no other structure of this formula, so none was compared.", "r²SCAN can give a metal moments that are too large, or that the real one lacks, and can choose the wrong order."], "caution": "Some of these results are doubtful; see the notes after them.", "structure": {"cell": {"a": 2.813, "c": 20.311}, "sites": [["Ti", "4e", 0, 0, 0.3886], ["Ta", "2a", 0, 0, 0], ["Zn", "4e", 0, 0, 0.2079]], "relaxed_in": "r²SCAN", "before_relaxation": {"source": "a calculated one from the Alexandria database", "space_group": "C2/c", "cell": {"a": 20.562, "b": 2.862, "c": 5.606, "beta": 97.97}, "sites": [["Ti", "8f", 0.109, 0.0004, 0.0537], ["Ta", "4e", 0, 0.521, 0.25], ["Zn", "8f", 0.2063, 0.499, 0.8532]]}}, "values": {"formation_energy_eV_per_atom": -0.104, "energy_above_hull_meV_per_atom": 108, "cohesive_energy_eV_per_atom": 4.16, "band_gap_eV": 0.0, "states_at_fermi_level_per_eV_per_atom": 0.68, "unenhanced_sommerfeld_coefficient_mJ_per_K2_per_mol_of_atoms": 1.6, "density_g_per_cm3": 8.42, "volume_Å3_per_atom": 16.07, "magnetic_order": "antiferromagnetic", "kind_of_order_is_decided_in_this_method": false, "net_moment_μB_per_formula_unit": 0.0, "formation_energy_with_spin_orbit_eV_per_atom": -0.106, "band_gap_with_spin_orbit_eV": 0.0, "states_at_fermi_level_with_spin_orbit_per_eV_per_atom": 0.77, "dimensions_of_bonding": 3, "is_polar": false, "nearest_neighbours_Å": {"Zn–Zn": 2.62, "Ti–Zn": 2.79, "Ta–Ta": 2.81}, "neighbours": {"Ti": "4 Zn at 2.79 Å, 4 Ti at 2.81 Å and 4 Ta at 3.01 Å [cuboctahedron]", "Ta": "4 Ta at 2.81 Å and 8 Ti at 3.01 Å [cuboctahedron]", "Zn": "8 Zn (4 at 2.62 and 4 at 2.81 Å) and 4 Ti at 2.79 Å [cuboctahedron]"}, "lowest_mixture_of_other_formulas": [{"formula": "TiZn", "space_group": "P4/mmm", "share_of_atoms": 0.8, "formation_energy_eV_per_atom": -0.263, "structure_is_by_analogy": true}, {"formula": "Ta", "space_group": "P-42_1m", "share_of_atoms": 0.2, "formation_energy_eV_per_atom": -0.01, "lies_below_the_elements_reference": true, "structure_is_from": "the Materials Project"}], "energy_above_that_mixture_meV_per_atom": 108}, "notes_on_the_results": {"notes": ["DFT reaches this structure both by itself and after a learned potential has taken the relaxation's first steps. No distortion of lower symmetry was looked for, except any that an order of spins or orbitals brings, so the crystal may be unstable against one.", "The crystal's relaxation began in space group C2/c with 10 atoms in the primitive cell, and ended within 0.03 Å of the higher symmetry of space group I4/mmm.", "The magnetic order is undecided, since the lowest states are too close to rank with confidence."]}, "run_times": {"relaxation_and_ground_state": ["The learned potential PET-MAD, first guess at the structure, which DFT may not use (10 atoms): 16 s on 4 vCPUs (Intel Xeon).", "r²SCAN single point, 3 runs (10 atoms): from 16 s (225 k-points, light settings) to 22 s (60 k-points, spin-polarised) on 4 vCPUs (Intel Xeon), summing to 59 s.", "r²SCAN single point, 17 runs (spin-polarised): from 7 s (10 atoms, 225 k-points, light settings) to 2.9 min (20 atoms, 160 k-points, light settings) on 16 vCPUs, summing to 8.5 min.", "r²SCAN relaxation, 13 runs: from 18 s (10 atoms, 315 k-points, spin-polarised, 4 steps) to 3.2 min (10 atoms, 315 k-points, spin-polarised, 11 steps) on 16 vCPUs, summing to 15 min.", "r²SCAN single point, 2 runs (20 atoms, 160 k-points, spin-polarised, light settings): 86 s to 2.2 min each on 16 vCPUs.", "r²SCAN single point with band energies (10 atoms, 540 k-points, bands at 364 k-points, spin-polarised): 32 s on 16 vCPUs (AMD EPYC).", "r²SCAN single point with density of states (10 atoms, 100 k-points, 800-point k-mesh for the density of states, spin-polarised): 21 s on 16 vCPUs (Intel Xeon).", "r²SCAN+SOC single point with density of states (10 atoms, 100 k-points, 800-point k-mesh for the density of states): 34 s on 16 vCPUs (AMD EPYC).", "Together these used 7.6 vCPU-hours."]}}